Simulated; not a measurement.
{"material": "Hf0.5Zr0.5O2 with Gd on 6.25% of the cation sites and Ta on 6.25% of the cation sites, stress-free", "series": ["Hf0.5Zr0.5O2 with 2 X on cation sites and 2 Ta on cation sites, in a cell of 32 formula units, stress-free: the element X changes", "Hf0.5Zr0.5O2 with n Gd on cation sites and n Ta on cation sites, in a cell of 32 formula units, stress-free: the number n changes", "Fluorite oxides with 2 Gd on cation sites and 2 Ta on cation sites, in a cell of 32 formula units, stress-free: the host changes"], "method": "Plane-wave PAW DFT in our DFT code, with static nuclei, in a neutral periodic cell of 32 formula units, Hf14Zr14Gd2Ta2O64. Structures were searched with the learned potential PET-MAD, which also proposed the steps, and relaxed on r²SCAN+rVV10's forces at the k-point (¼, ¼, ¼). Values in r²SCAN, PBEsol and LDA are each relaxed again in that functional, on its own lattice, and HSE06's are single points on the r²SCAN+rVV10 structures. Energies, gaps and charges are taken on four k-points that include Γ, after a search for lower electronic states, which also tries spin in the main method, and in the others if the gap is narrow. A gap is between the last filled and the first empty level there, a defect's included. The smooth cutoff is centred at 570 eV, or 510 eV in HSE06. The cell's edges are free and its angles held. The polar phase's long axis is a, its polar and spacer layers alternate along b, and its polar axis is c. Space groups are those of the pure oxides. The starting state was tested for a plateau by relaxing its atoms further, towards 0.001 eV/Å, and then its cell if they moved, and any fall of over 0.5 meV per formula unit was kept. The reversed states and any minimum on a route weren't tested so. The cations are in one fixed quasi-random arrangement. The 4f shell of Gd is held in the core. Coordinations are Hoppe's effective ones, with their weighted bond lengths. The dopants' and vacancies' sites aren't searched again in the reversed state, so it can differ in energy. Uniform reversal is a climbing elastic band on which the rows of anions along c are held in step, as is the ions' net shift along a and b. The atoms are otherwise free. A barrier is its top over the starting state. That top wasn't tested for a second unstable direction, so a lower way may lie beside it. The polarisation is half the charge that a reversal moves along c, by Berry phases. Those phases, and the images' and the reversed state's energies, are at (¼, ¼, ¼). The steepest slope is the field along c at which the band's own path would run downhill throughout. Nothing is relaxed in a field, so it only estimates the intrinsic coercive field. Real films switch by nuclei and moving walls, at lower fields. The free path holds no atoms, and its barrier depends on the cell's size. It was searched with PET-MAD, on which its way between the saddles rests. The other methods have only the saddle that is highest in the main one.", "known_errors": ["The checks against measurements give mean differences, for r²SCAN+rVV10 unless another method is named. Our marks were set beforehand. A value's is in brackets, and changes between compositions or stresses have to be within 50% of their size, with 80% going the right way.", "The polarisation by the tetragonal route, against spontaneous ones inferred from Y-doped HfO2 films: 12% off on 3 values (mark 20%). This met our marks.", "That polarisation, against √3 times the remanent one of (111) HfO2 films with Ce, Y or Zr: 2.1 times as large on 5 values (mark 20%); the changes are 46% off; 2 of 2 go the right way. This missed our marks. A remanent value counts only the part of a film that is polar and switches.", "The steepest slope of a uniform reversal's energy against its polarisation, on the route where it's least, against the coercive fields along c of (111) HfO2 films with Ce, Y or Zr: 7.7 times as large on 5 values (mark 50%). This missed our marks. Films switch by nuclei and moving walls.", "Barriers have no measured values. Other dopants weren't checked, nor the effects of vacancies or strain.", "VASP's r²SCAN+rVV10 differs by 4% on 22 barriers (of 74 meV per formula unit on average).", "In undoped crystals, on 24 barriers (of 106 meV per formula unit on average), the differences from the RPA are 5% for r²SCAN+rVV10, 7% for r²SCAN, 5% for PBEsol, 9% for LDA and 12% for HSE06.", "The free path is searched twice, the second time harder, and the lower sound one is kept. ", "Our DFT code warns that the Berry phases' mesh is coarse, but 2×2×4 k-points changed 15 polarisations by 0.3% at most.", "Another quasi-random arrangement of the dopants changed 48 uniform barriers by 11% on average, and 37 meV per formula unit at most."], "doubts": ["Some of these results are doubtful; see the notes after them."], "starting_state": {"r²SCAN+rVV10": {"a_b_c_A": [5.261, 5.056, 5.078], "volume_per_cation_site_A3": 33.77, "by_element": {"Gd": {"coordination": 6.8, "bond_A": 2.288, "bader_charge_e": 2.21}, "Hf": {"coordination": 6.7, "bond_A": 2.133, "bader_charge_e": 2.73}, "Zr": {"coordination": 6.7, "bond_A": 2.146, "bader_charge_e": 2.69}, "Ta": {"coordination": 6.6, "bond_A": 2.045, "bader_charge_e": 3.04}, "O": {"coordination": 3.4, "bond_A": 2.136, "bader_charge_e": -1.35}}, "mean_anion_shifts_from_fluorite_A": {"tetragonal_along_a": 0.354, "polar_along_c": 0.286, "antipolar_along_c": 0.28}}, "gap_eV": {"r²SCAN+rVV10": 4.19, "HSE06": 5.33}}, "uniform_reversal": {"by the tetragonal structure": {"motion": "The threefold oxygens go back through their fluorite sites, and the same layers end polar.", "barrier_meV_per_formula_unit": {"r²SCAN+rVV10": 50.3, "r²SCAN": 52.1, "PBEsol": 48.2, "LDA": 43.1, "HSE06": 47.4}, "polarisation_uC_per_cm2": {"r²SCAN+rVV10": 53.1, "r²SCAN": 50.9, "PBEsol": 53.6, "LDA": 55.8}, "steepest_slope_as_a_field_there_and_back_MV_per_cm": {"r²SCAN+rVV10": [13.0, 11.7], "r²SCAN": [14.1, 10.3], "PBEsol": [11.9], "LDA": [11.8]}, "reversed_state's_energy_meV_per_formula_unit": {"r²SCAN+rVV10": -4.7, "r²SCAN": -4.8, "PBEsol": -4.4, "LDA": -4.6}, "r²SCAN+rVV10": {"tetragonal_minimum": "yes", "anions'_mean_travel_against_the_cations_A": 0.57, "effective_charge_of_an_anion_over_that_travel_e": -1.96, "images": {"charge_switched_uC_per_cm2": [0.0, 7.2, 14.4, 22.1, 29.7, 41.2, 54.5, 66.3, 75.4, 84.6, 92.1, 99.2, 106.2], "energy_meV_per_formula_unit": [0.0, 8.3, 27.1, 44.4, 50.3, 42.2, 33.9, 39.0, 42.9, 35.4, 18.8, 2.5, -4.7], "largest_force_left_eV_per_A": 0.07}}, "top": {"r²SCAN+rVV10": {"a_b_c_A": [5.24, 5.089, 5.088], "volume_per_cation_site_A3": 33.92, "by_element": {"Gd": {"coordination": 7.4, "bond_A": 2.323, "bader_charge_e": 2.22}, "Hf": {"coordination": 6.2, "bond_A": 2.119, "bader_charge_e": 2.73}, "Zr": {"coordination": 6.4, "bond_A": 2.142, "bader_charge_e": 2.7}, "Ta": {"coordination": 5.0, "bond_A": 1.968, "bader_charge_e": 3.01}, "O": {"coordination": 3.1, "bond_A": 2.126, "bader_charge_e": -1.35}}, "mean_anion_shifts_from_fluorite_A": {"tetragonal_along_a": 0.3, "polar_along_c": 0.118, "antipolar_along_c": 0.083}}, "gap_eV": {"r²SCAN+rVV10": 4.32, "HSE06": 5.47}}}, "with the layers changing roles": {"motion": "The spacer layers turn polar as the polar ones turn into spacers. Halfway is the Pbcn structure, or the tetragonal one where the antipolar shift vanishes.", "barrier_meV_per_formula_unit": {"r²SCAN+rVV10": 84.5, "r²SCAN": 56.3, "PBEsol": 84.1, "HSE06": 42.5}, "HSE06_along_the_band": {"about": "The r²SCAN+rVV10 top is image 8, where the start is 0. HSE06 was run on each inner image whose r²SCAN+rVV10 energy over the start is positive and exceeds 80% of HSE06's at that top, and its highest counts as its top. Its own path wasn't relaxed.", "energy_by_image_meV_per_formula_unit": {"2": 28.6, "3": 40.9, "4": 32.1, "5": 22.0, "6": 13.6, "7": 23.2, "8": 35.6, "9": 42.5, "10": 27.7}}, "another_way": "In r²SCAN+rVV10 this band keeps an antipolar shift halfway, as the Pbcn structure does. A second band to the same state, begun by the tetragonal structure, has a barrier of 48.7 meV per formula unit. So this route's other values aren't for the lowest way to that state.", "polarisation_uC_per_cm2": {"r²SCAN+rVV10": 53.4, "r²SCAN": 51.2, "PBEsol": 53.8, "LDA": 56.1}, "steepest_slope_as_a_field_there_and_back_MV_per_cm": {"r²SCAN+rVV10": [13.5, 14.2], "r²SCAN": [10.7, 11.4], "PBEsol": [13.5, 14.0]}, "reversed_state's_energy_meV_per_formula_unit": {"r²SCAN+rVV10": -2.9, "r²SCAN": -2.9, "PBEsol": -2.8, "LDA": -2.6}, "no_field": "In LDA the band takes another way, or is too irregular for one.", "antipolar_shift_near_halfway_A": {"r²SCAN+rVV10": 0.37, "r²SCAN": 0.39, "PBEsol": 0.37, "LDA": 0.01}, "r²SCAN+rVV10": {"anions'_mean_travel_against_the_cations_A": 0.573, "effective_charge_of_an_anion_over_that_travel_e": -1.96, "images": {"charge_switched_uC_per_cm2": [0.0, 10.5, 22.7, 35.1, 46.6, 50.3, 53.3, 56.5, 60.8, 71.6, 83.7, 96.2, 106.8], "energy_meV_per_formula_unit": [0.0, 13.6, 47.2, 74.7, 83.6, 82.3, 81.1, 82.7, 84.6, 75.6, 46.4, 10.8, -2.9], "largest_force_left_eV_per_A": 0.04}}, "top": {"r²SCAN+rVV10": {"a_b_c_A": [5.567, 5.031, 5.153], "volume_per_cation_site_A3": 36.09, "by_element": {"Gd": {"coordination": 6.2, "bond_A": 2.278, "bader_charge_e": 2.22}, "Hf": {"coordination": 5.7, "bond_A": 2.082, "bader_charge_e": 2.73}, "Zr": {"coordination": 5.7, "bond_A": 2.097, "bader_charge_e": 2.7}, "Ta": {"coordination": 5.6, "bond_A": 1.983, "bader_charge_e": 3.04}, "O": {"coordination": 2.8, "bond_A": 2.087, "bader_charge_e": -1.35}}, "mean_anion_shifts_from_fluorite_A": {"tetragonal_along_a": 0.493, "polar_along_c": -0.047, "antipolar_along_c": 0.313}}, "gap_eV": {"r²SCAN+rVV10": 4.64, "HSE06": 5.79}}}, "across the cation planes": {"motion": "The threefold oxygens go on through a plane of cations, by the Pbcm structure. That moves charge the opposite way to the other two routes.", "barrier_meV_per_formula_unit": {"r²SCAN+rVV10": 140.5, "r²SCAN": 152.8, "PBEsol": 143.4, "LDA": 140.6, "HSE06": 171.8}, "polarisation_uC_per_cm2": {"r²SCAN+rVV10": 67.0, "r²SCAN": 68.6, "PBEsol": 66.9, "LDA": 66.7}, "steepest_slope_as_a_field_there_and_back_MV_per_cm": {"r²SCAN+rVV10": [15.7, 15.6], "r²SCAN": [16.8, 16.5], "PBEsol": [16.7, 16.6], "LDA": [17.0, 17.0]}, "reversed_state's_energy_meV_per_formula_unit": {"r²SCAN+rVV10": 0.4, "r²SCAN": 0.5, "PBEsol": 0.3, "LDA": 0.2}, "r²SCAN+rVV10": {"anions'_mean_travel_against_the_cations_A": 0.696, "effective_charge_of_an_anion_over_that_travel_e": -2.03, "images": {"charge_switched_uC_per_cm2": [0.0, 8.0, 18.6, 32.3, 48.4, 66.5, 85.1, 101.5, 115.3, 125.9, 134.1], "energy_meV_per_formula_unit": [0.0, 8.8, 37.4, 82.2, 124.0, 140.3, 124.0, 83.0, 38.3, 9.4, 0.4], "largest_force_left_eV_per_A": 0.08}}, "top": {"r²SCAN+rVV10": {"a_b_c_A": [5.283, 5.0, 4.996], "volume_per_cation_site_A3": 32.99, "by_element": {"Gd": {"coordination": 6.8, "bond_A": 2.306, "bader_charge_e": 2.2}, "Hf": {"coordination": 6.3, "bond_A": 2.121, "bader_charge_e": 2.72}, "Zr": {"coordination": 6.2, "bond_A": 2.129, "bader_charge_e": 2.67}, "Ta": {"coordination": 5.8, "bond_A": 1.997, "bader_charge_e": 3.01}, "O": {"coordination": 3.0, "bond_A": 2.109, "bader_charge_e": -1.34}}, "mean_anion_shifts_from_fluorite_A": {"tetragonal_along_a": 0.369, "polar_along_c": 0.621, "antipolar_along_c": 0.621}}, "gap_eV": {"r²SCAN+rVV10": 4.16, "HSE06": 5.22}}}}, "easiest_uniform_route": {"r²SCAN+rVV10": "with the layers changing roles or by the tetragonal structure (within 2 meV)", "note": "r²SCAN+rVV10 counts the second band with the layers changing roles. The other methods have only the first bands."}, "lowest_free_path_found": {"search": "PET-MAD relaxed 14 paths, towards 3 reversed states. The one that was kept, by its r²SCAN+rVV10 top, began as the route by the tetragonal structure, taken as a moving front. It has 2 high summits in PET-MAD, of which r²SCAN+rVV10 refined 1. No path began from the second, lower band with the layers changing roles, which might have led to a lower one.", "barrier_meV_per_formula_unit": {"r²SCAN+rVV10": 43.9, "r²SCAN": 42.4, "PBEsol": 42.4, "LDA": 39.9, "HSE06": 41.4}, "note": "Its rows of oxygen are in step at its top, as at a saddle of uniform reversal, though a single atom can lead the motion there. That top is lower than the bands above found.", "r²SCAN+rVV10": {"barrier_eV_per_cell": 1.4, "rows_of_oxygen_at_the_top": {"under a fifth of the way": 0, "on their way": 8, "over four fifths of the way": 0}}, "top": {"r²SCAN+rVV10": {"a_b_c_A": [5.232, 5.088, 5.089], "volume_per_cation_site_A3": 33.87, "by_element": {"Gd": {"coordination": 7.5, "bond_A": 2.327, "bader_charge_e": 2.22}, "Hf": {"coordination": 6.3, "bond_A": 2.123, "bader_charge_e": 2.73}, "Zr": {"coordination": 6.5, "bond_A": 2.145, "bader_charge_e": 2.7}, "Ta": {"coordination": 5.1, "bond_A": 1.974, "bader_charge_e": 3.01}, "O": {"coordination": 3.1, "bond_A": 2.13, "bader_charge_e": -1.35}}, "mean_anion_shifts_from_fluorite_A": {"tetragonal_along_a": 0.295, "polar_along_c": 0.11, "antipolar_along_c": 0.079}}, "gap_eV": {"r²SCAN+rVV10": 4.38, "HSE06": 5.53}}}, "changes": {"from": "Hf0.5Zr0.5O2, stress-free", "the barrier to uniform reversal by the tetragonal structure, in meV per formula unit": {"r²SCAN+rVV10": -11.9, "r²SCAN": -9.0, "PBEsol": -11.0, "LDA": -13.8, "HSE06": -12.0, "methods_agree_on_the_sign": "yes"}, "the barrier to uniform reversal with the layers changing roles, in meV per formula unit": {"r²SCAN+rVV10": -13.8, "r²SCAN": -13.8, "PBEsol": -13.2, "HSE06": -11.8, "methods_agree_on_the_sign": "yes among these, but there is no value in LDA"}, "the barrier to uniform reversal across the cation planes, in meV per formula unit": {"r²SCAN+rVV10": -7.7, "r²SCAN": -9.0, "PBEsol": -9.0, "LDA": -7.7, "HSE06": -9.7, "methods_agree_on_the_sign": "yes"}, "the barrier on the lowest free path found, in meV per formula unit": {"methods_agree_on_the_sign": "yes", "note": "The two paths lead to different reversed states, by different routes, which the methods can rank differently. The two paths differ in kind, as only one has its rows in step at its top."}, "the polarisation that reverses by the tetragonal structure, in μC/cm²": {"r²SCAN+rVV10": -0.7, "r²SCAN": -1.1, "PBEsol": -0.9, "LDA": -0.9, "methods_agree_on_the_sign": "yes"}, "the polarisation that reverses across the cation planes, in μC/cm²": {"r²SCAN+rVV10": -0.3, "r²SCAN": 0.1, "PBEsol": -0.1, "LDA": 0.0, "methods_agree_on_the_sign": "too close to tell"}}, "r²SCAN+rVV10_structure_at_the_top_by_the_tetragonal_structure": {"cell_A": [[10.48, 0.0, 0.0], [0.0, 10.179, 0.0], [0.0, 0.0, 10.176]], "fractional_positions": {"Gd": "0.0052 0.0007 0.0174; 0.5056 0.4967 0.5180", "Hf": "0.0092 0.0067 0.5107; 0.9999 0.2470 0.7579; 0.0084 0.5051 0.5088; 0.9910 0.7492 0.2644; 0.2577 0.2486 0.5099; 0.2554 0.7496 0.5090; 0.4938 0.2474 0.2611; 0.4900 0.2453 0.7631; 0.5066 0.5061 0.0125; 0.5038 0.7484 0.2578; 0.7483 0.0043 0.7623; 0.7590 0.2489 0.0087; 0.7589 0.2453 0.5154; 0.7596 0.7538 0.0114", "Zr": "0.9959 0.2517 0.2628; 0.9996 0.5014 0.0105; 0.9899 0.7474 0.7602; 0.2486 0.9994 0.2586; 0.2425 0.0023 0.7583; 0.2552 0.2437 0.0067; 0.2405 0.5063 0.7634; 0.2567 0.7489 0.0152; 0.5088 0.0047 0.0104; 0.5030 0.0019 0.5078; 0.7431 0.0109 0.2611; 0.7417 0.5035 0.2612; 0.7491 0.4960 0.7625; 0.7569 0.7453 0.5089", "Ta": "0.2441 0.5046 0.2583; 0.4972 0.7489 0.7595", "O": "0.1497 0.1332 0.1456; 0.1043 0.1419 0.3939; 0.1474 0.1296 0.6364; 0.1140 0.1414 0.8847; 0.0886 0.3888 0.1534; 0.1651 0.3951 0.3944; 0.0956 0.3806 0.6419; 0.1586 0.3883 0.9014; 0.1538 0.6204 0.1405; 0.1032 0.6372 0.3872; 0.1468 0.6312 0.6351; 0.0979 0.6325 0.8899; 0.1092 0.8683 0.1642; 0.1643 0.8968 0.4155; 0.0848 0.8886 0.6589; 0.1674 0.8821 0.9024; 0.3962 0.1273 0.1350; 0.3526 0.1048 0.3919; 0.3963 0.1260 0.6340; 0.3580 0.1094 0.8877; 0.3299 0.3721 0.1615; 0.4049 0.3426 0.4067; 0.3426 0.3696 0.6587; 0.4146 0.3537 0.9163; 0.3976 0.6187 0.1496; 0.3412 0.6064 0.3902; 0.3934 0.6352 0.6549; 0.3494 0.6068 0.9028; 0.3551 0.8740 0.1412; 0.4113 0.8510 0.4011; 0.3411 0.8718 0.6456; 0.4174 0.8535 0.8951; 0.6431 0.1352 0.1315; 0.6011 0.1295 0.3809; 0.6489 0.1184 0.6290; 0.6066 0.1390 0.8839; 0.5794 0.3957 0.1667; 0.6668 0.3803 0.4050; 0.6039 0.3727 0.6716; 0.6638 0.4034 0.9237; 0.6474 0.6329 0.1321; 0.6105 0.6393 0.3832; 0.6484 0.6354 0.6480; 0.5929 0.6461 0.8881; 0.5974 0.8887 0.1562; 0.6617 0.8920 0.4107; 0.5823 0.8817 0.6636; 0.6620 0.8973 0.9108; 0.8855 0.1331 0.1473; 0.8546 0.1144 0.3967; 0.9003 0.1158 0.6427; 0.8533 0.1237 0.8852; 0.8398 0.3763 0.1450; 0.9137 0.3635 0.4053; 0.8471 0.3611 0.6522; 0.9092 0.3646 0.8965; 0.8994 0.6277 0.1368; 0.8566 0.6154 0.3885; 0.8979 0.6136 0.6380; 0.8462 0.6156 0.8924; 0.8458 0.8702 0.1566; 0.9142 0.8606 0.4099; 0.8327 0.8609 0.6554; 0.9007 0.8562 0.8980"}}, "notes_on_the_results": {"doubts": ["The free path reaches the same state as the route by the tetragonal structure over a lower top whose rows are also in step, so that band's barrier may be only an upper bound. The rest of the free path needn't be uniform, though.", "In LDA the band with the layers changing roles settled on another way than in r²SCAN+rVV10, so its top (45.3 meV per formula unit) isn't counted as this route's barrier."]}, "run_times": ["tighter r²SCAN+rVV10 relaxations of the phases in our DFT code, 13 runs (96 atoms): 57 to 148 s each on 8 vCPUs (AMD EPYC, Intel Xeon).", "one route's r²SCAN+rVV10 relaxations and elastic bands in our DFT code, with starts and steps from PET-MAD, 4 runs (96 atoms): 731 to 1,349 s each on 8 vCPUs (AMD EPYC, Intel Xeon).", "a search for paths with PET-MAD, and its r²SCAN+rVV10 saddles in our DFT code, 2 runs (96 atoms): 858 to 1,715 s each on 16 vCPUs (AMD EPYC).", "r²SCAN+rVV10 single points in our DFT code, with a search for lower electronic states and Bader charges (96 atoms): 992 s on 16 vCPUs (AMD EPYC).", "the phases, bands and saddle relaxed again in r²SCAN, in our DFT code, with steps from PET-MAD (96 atoms): 2,686 s on 8 vCPUs (AMD EPYC).", "tighter r²SCAN relaxations of the phases in our DFT code (96 atoms): 314 s on 8 vCPUs (AMD EPYC).", "r²SCAN single points in our DFT code, with a search for lower electronic states (96 atoms): 493 s on 16 vCPUs (AMD EPYC).", "the phases, bands and saddle relaxed again in PBEsol, in our DFT code, with steps from PET-MAD (96 atoms): 1,521 s on 8 vCPUs (AMD EPYC).", "tighter PBEsol relaxations of the phases in our DFT code (96 atoms): 305 s on 8 vCPUs (AMD EPYC).", "PBEsol single points in our DFT code, with a search for lower electronic states (96 atoms): 367 s on 16 vCPUs (AMD EPYC).", "the phases, bands and saddle relaxed again in LDA, in our DFT code, with steps from PET-MAD (96 atoms): 3,094 s on 8 vCPUs (AMD EPYC).", "tighter LDA relaxations of the phases in our DFT code (96 atoms): 150 s on 8 vCPUs (AMD EPYC).", "LDA single points in our DFT code, with a search for lower electronic states (96 atoms): 428 s on 16 vCPUs (Intel Xeon).", "HSE06 single points in our DFT code, with a search for lower electronic states (96 atoms): 86 s on one H200.", "r²SCAN+rVV10 single points in our DFT code, with a search for lower electronic states and Berry phases (96 atoms): 1,627 s on 16 vCPUs (AMD EPYC).", "r²SCAN single points in our DFT code, with a search for lower electronic states and Berry phases (96 atoms): 1,412 s on 16 vCPUs (AMD EPYC).", "PBEsol single points in our DFT code, with a search for lower electronic states and Berry phases (96 atoms): 887 s on 16 vCPUs (AMD EPYC).", "LDA single points in our DFT code, with a search for lower electronic states and Berry phases (96 atoms): 625 s on 16 vCPUs (AMD EPYC).", "r²SCAN+rVV10 single points in our DFT code, with a search for lower electronic states, 3 runs (96 atoms): 117 to 206 s each on 16 vCPUs (AMD EPYC).", "HSE06 single points in our DFT code, with a search for lower electronic states (96 atoms): 81 s on one H100."]}